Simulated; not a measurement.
{"formula": "Y11Mg9Ag4", "space_group": "Cmmm", "property": "electric field gradients and quadrupole couplings", "method": {"name": "r²SCAN", "program": "dft", "known_error": "These runs use the DFT code's usual PAW data, as the ground state did."}, "notes": ["The gradients are for atoms at rest. Vzz is the tensor's principal value of largest size. A coupling is the size of eQVzz/h, for the isotope's tabulated quadrupole moment Q (Stone, IAEA, INDC(NDS)-0833, 2021). A site's number counts its element's sites in the structure's order.", "The gradients are those of the magnetic state, whose order, uneven filling of the orbitals or slight distortion can give a site a gradient or an asymmetry that the structure's symmetry forbids. Where it makes a site's atoms differ, the largest is given. An NQR line leaves out the hyperfine field of that order, which would split it."], "caution": "Some of these results are doubtful; see the notes after them.", "values": {"sites": {"Y1": {"Vzz_1e21_V_per_m2": 2.64, "asymmetry": 0.69}, "Y2": {"Vzz_1e21_V_per_m2": -3.64, "asymmetry": 0.61}, "Y3": {"Vzz_1e21_V_per_m2": -0.38, "asymmetry": 0.85}, "Y4": {"Vzz_1e21_V_per_m2": 3.63, "asymmetry": 0.76}, "Y5": {"Vzz_1e21_V_per_m2": -2.43, "asymmetry": 0.7}, "Mg1": {"Vzz_1e21_V_per_m2": 1.61, "asymmetry": 0.06, "Vzz_axis": "along c", "isotope": "25Mg", "quadrupole_coupling_size_MHz": 7.75, "highest_NQR_line_MHz": 2.32}, "Mg2": {"Vzz_1e21_V_per_m2": 0.42, "asymmetry": 0.98, "isotope": "25Mg", "quadrupole_coupling_size_MHz": 2.03, "highest_NQR_line_MHz": 0.539}, "Mg3": {"Vzz_1e21_V_per_m2": -0.27, "asymmetry": 0.89, "Vzz_axis": "at 31° to its shortest bond (to Ag)", "isotope": "25Mg", "quadrupole_coupling_size_MHz": 1.3, "highest_NQR_line_MHz": 0.349}, "Ag": {"Vzz_1e21_V_per_m2": 8.59, "asymmetry": 0.5}}}, "structure": {"cell": {"a": 15.007, "b": 22.681, "c": 3.717}, "sites": [["Y", "2a", 0, 0, 0], ["Y", "4g", 0.2955, 0, 0], ["Y", "4i", 0, 0.159, 0], ["Y", "4i", 0, 0.365, 0], ["Y", "8p", 0.2428, 0.1712, 0], ["Mg", "2c", 0.5, 0, 0.5], ["Mg", "8q", 0.1066, 0.2597, 0.5], ["Mg", "8q", 0.1408, 0.0731, 0.5], ["Ag", "8q", 0.1485, 0.4015, 0.5]], "relaxed_in": "r²SCAN", "starting_structure": "a calculated one from the Alexandria database"}, "ground_state": {"method": "r²SCAN", "program": "dft", "energy_above_hull_meV_per_atom": 8, "magnetic_order": "antiferromagnetic", "kind_of_order_is_decided_in_this_method": false}, "notes_on_the_results": {"notes": ["At Y1, Y2, Y3, Y4, Y5 and Ag, a coarser mesh of k-points may change the gradient by up to a quarter, or by 0.04 × 10²¹ V/m² where it is small.", "Where the asymmetry is near 1, Vzz's sign and axis say little.", "The remaining notes are on the crystal's structure and ground state.", "The magnetic order is undecided, since the lowest states are too close to rank with confidence. DFT often gives a metal weak moments that the real one lacks, so this one's may not be real."]}, "run_times": {"this_property": ["r²SCAN single point with electric field gradients (48 atoms, 84 k-points, spin-polarised): 7.4 min on 16 vCPUs (Intel Xeon).", "r²SCAN single point with electric field gradients on a coarser k-mesh as a check (48 atoms, 54 k-points, spin-polarised): 77 s on 16 vCPUs (Intel Xeon).", "Together these used 2.3 vCPU-hours."]}}